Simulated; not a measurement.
{"series": "Loss of OiPr from Zr(OiPr)ₙCl₄₋ₙ as a radical, in the gas", "what_changes": "the number of OiPr ligands, n", "about": "These values are gathered from the members' own records, and the series may have further members that aren't given here. A pair of members is compared in the methods that have both. The methods disagree on it if two put it in opposite orders, each by more than any stated margin, and it's otherwise too close to tell if one is within that margin. Signs are counted likewise. A percentage is null where the mean size is within the margin. Agreement between methods doesn't show that they're right.", "quantities": [{"quantity": "the reaction's enthalpy at 298 K, in kJ/mol", "methods_and_checks": ["Single points, in Gaussian bases, on PBE0-D3(BJ) structures, with shared vibrational and spin–orbit terms. CCSD(T) is in a triple-zeta basis, with MP2's correction to quadruple zeta. A member may never have been made. The check that follows covers only the members that are marked as within it. On 30 measured transition metals' bond enthalpies (nearly all to F, Cl or methyl, and none of them to Zr or Hf), ωB97M-V is off by a mean of 18 kJ/mol (4.8%), and passes the marks that were set beforehand."], "members": [{"member": "ZrCl3(OiPr)", "ωB97M-V": 491.3, "PBE0-D3(BJ)": 480.0, "r²SCAN-D4": 478.9, "ωB97M(2)": 501.1, "CCSD(T)": 504.2}, {"member": "ZrCl2(OiPr)2", "ωB97M-V": 486.8, "PBE0-D3(BJ)": 473.9, "r²SCAN-D4": 470.5, "ωB97M(2)": 493.9, "CCSD(T)": 498.2}, {"member": "ZrCl(OiPr)3", "ωB97M-V": 484.0, "PBE0-D3(BJ)": 468.9, "r²SCAN-D4": 463.4, "ωB97M(2)": 488.1, "CCSD(T)": 493.4}, {"member": "Zr(OiPr)4", "ωB97M-V": 479.3, "PBE0-D3(BJ)": 462.1, "r²SCAN-D4": 455.3, "ωB97M(2)": 481.0}], "agreement": {"margin": 4.0, "all methods": {"on_each_member's_sign": {"agree": 4, "disagree": 0}, "on_each_pair's_order": {"agree": 5, "disagree": 0, "too_close_to_tell": 1}}, "PBE0-D3(BJ) against ωB97M-V": {"on_each_member's_sign": {"agree": 4, "disagree": 0}, "on_each_pair's_order": {"agree": 5, "disagree": 0, "too_close_to_tell": 1}, "mean_difference": -14.1, "mean_absolute_difference_as_percent_of_the_mean_size": 2.9, "mean_absolute_difference_in_changes_between_members_as_percent_of_their_mean_size": 51.3}, "r²SCAN-D4 against ωB97M-V": {"on_each_member's_sign": {"agree": 4, "disagree": 0}, "on_each_pair's_order": {"agree": 5, "disagree": 0, "too_close_to_tell": 1}, "mean_difference": -18.3, "mean_absolute_difference_as_percent_of_the_mean_size": 3.8, "mean_absolute_difference_in_changes_between_members_as_percent_of_their_mean_size": 100.8}, "ωB97M(2) against ωB97M-V": {"on_each_member's_sign": {"agree": 4, "disagree": 0}, "on_each_pair's_order": {"agree": 5, "disagree": 0, "too_close_to_tell": 1}, "mean_difference": 5.67, "mean_absolute_difference_as_percent_of_the_mean_size": 1.2, "mean_absolute_difference_in_changes_between_members_as_percent_of_their_mean_size": 70.4}, "CCSD(T) against ωB97M-V": {"on_each_member's_sign": {"agree": 3, "disagree": 0}, "on_each_pair's_order": {"agree": 2, "disagree": 0, "too_close_to_tell": 1}, "mean_difference": 11.2, "mean_absolute_difference_as_percent_of_the_mean_size": 2.3, "mean_absolute_difference_in_changes_between_members_as_percent_of_their_mean_size": 47.9}}}, {"quantity": "the length of the bond that breaks, in Å", "methods_and_checks": ["Relaxed in PBE0-D3(BJ), in the DFT code. On 33 measured gas-phase bond lengths, PBE0-D3(BJ) is off by a mean of 0.009 Å (0.5%), and passes the marks that were set beforehand."], "members": [{"member": "ZrCl3(OiPr)", "PBE0-D3(BJ)": 1.859}, {"member": "ZrCl2(OiPr)2", "PBE0-D3(BJ)": 1.884}, {"member": "ZrCl(OiPr)3", "PBE0-D3(BJ)": 1.907}, {"member": "Zr(OiPr)4", "PBE0-D3(BJ)": 1.928}]}]}